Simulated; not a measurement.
{"formula": "Ba2GdInSe5", "space_group": "Cmc2_1", "property": "relaxed structure and ground state", "method": {"name": "r²SCAN", "program": "VASP 6.6.1", "in_general": "The crystal is relaxed with density functional theory in VASP, a plane-wave PAW code, using r²SCAN, a meta-GGA functional, with spin. DFT starts from a learned potential's guess (PET-MAD or PET-OMat) where that lies near the starting structure, and from the starting structure too where the guess goes far. A few collinear magnetic orders are tried wherever a moment survives, and the relaxation keeps the starting symmetry unless such an order lowers it. All this is at 0 K, for perfectly ordered crystals, without zero-point energy, spin–orbit coupling, a Hubbard U or long-range dispersion forces. VASP gives the energies, forces and stresses, and our own optimiser moves the atoms and the cell, with the stress corrected for the finite cutoff."}, "caution": "Some of these results are doubtful; see the notes after them.", "structure": {"cell": {"a": 4.308, "b": 19.059, "c": 13.442}, "sites": [["Ba", "4a", 0, 0.117, 0], ["Ba", "4a", 0, 0.1314, 0.3662], ["Gd", "4a", 0, 0.2104, 0.6621], ["In", "4a", 0, 0.4465, 0.2446], ["Se", "4a", 0, 0.0493, 0.6327], ["Se", "4a", 0, 0.291, 0.0214], ["Se", "4a", 0, 0.3134, 0.3116], ["Se", "4a", 0, 0.356, 0.6802], ["Se", "4a", 0, 0.4956, 0.9138]], "relaxed_in": "r²SCAN", "starting_structure": "a measured one from the Crystallography Open Database", "before_relaxation": {"space_group": "Cmc2_1", "cell": {"a": 4.269, "b": 18.79, "c": 13.269}, "sites": [["Ba", "4a", 0, 0.1166, 0], ["Ba", "4a", 0, 0.1319, 0.3678], ["Gd", "4a", 0, 0.2109, 0.664], ["In", "4a", 0, 0.4485, 0.2447], ["Se", "4a", 0, 0.0491, 0.6321], ["Se", "4a", 0, 0.2909, 0.0217], ["Se", "4a", 0, 0.3138, 0.314], ["Se", "4a", 0, 0.3581, 0.6814], ["Se", "4a", 0, 0.495, 0.9157]]}}, "values": {"volume_Å3_per_atom": 30.65, "density_g_per_cm3": 5.67, "formation_energy_eV_per_atom": -1.917, "cohesive_energy_eV_per_atom": 4.49, "band_gap_eV": 1.53, "least_direct_gap_eV": 1.53, "magnetic_order": "ferromagnetic", "net_spin_moment_μB_per_formula_unit": 7.0, "largest_atomic_spin_moment_μB": 6.98}, "measured": ["Measured at 153 K: a = 4.269 Å, b = 18.790 Å and c = 13.269 Å (Yin et al., Inorganic Chemistry, 2012; COD 4329521). The relaxed volume is 3.7% larger. In the measured cell, the relaxed fractional coordinates put every atom within 0.04 Å of its measured place."], "notes_on_the_results": {"notes": ["Relaxed Ba₂GdInSe₅: space group Cmc2_1, 18 atoms in the primitive cell, 30.65 Å³ per atom, 5.67 g/cm³", "Neighbours: Ba1 and Ba2 have 8 Se at 3.28 to 3.91 Å [more Se from 4.66 Å]. Gd has 6 Se at 2.79 to 3.10 Å [GdSe₆ octahedron, uneven bonds, angles 84 to 97°]. In has 4 Se (1 at 2.53, 2 at 2.63 and 1 at 2.69 Å) [InSe₄, with angles of 96, 103, 110 and 120°]. Se1 has 2 In at 2.63 Å (110° apart), 1 Gd at 3.10 Å and 2 Ba at 3.64 and 3.91 Å. Se2 has 2 Gd at 2.87 Å (97° apart) and 3 Ba (1 at 3.33 and 2 at 3.34 Å). Se3 has 1 In at 2.69 Å, 2 Gd at 2.98 Å and 3 Ba (1 at 3.55 and 2 at 3.58 Å). Se4 has 1 Gd at 2.79 Å and 4 Ba (2 at 3.28 and 2 at 3.31 Å). Se5 has 1 In at 2.53 Å and 4 Ba (2 at 3.30 and 2 at 3.37 Å). The shortest Gd–In distance is 3.85 Å.", "Formation energy: −1.917 eV per atom, from bcc Ba (space group Im-3m), ferromagnetic hcp Gd (space group P6_3/mmc), tetragonal In (space group I4/mmm) and trigonal Se (space group P3_121).", "Magnetism: undecided, since the lowest states are too close to rank with confidence. One has opposed spins and no net moment, and the results here are for another, which is ferromagnetic, with a net moment of 7.00 μB per formula unit (μ₀M = 0.296 T). The moments within atomic spheres, whose radii are about 0.4 of each atom's shortest bond and so grow with it, are Gd 6.98 μB.", "No state is clearly lower than this one, of those found from seven collinear starts. On the structure relaxed from parallel spins, rougher runs with fewer k-points give the states these energies in meV per Gd, by the share of Gd–Gd pairs that are opposed: all at 4.31 Å, half at 7.22 Å and half at 9.77 Å, −1.3; none at 4.31 Å, half at 7.22 Å and all at 9.77 Å, −0.4; none at 4.31 Å, all at 7.22 Å and all at 9.77 Å, −0.3; none at 4.31 Å, none at 7.22 Å and all at 9.77 Å, −0.2; parallel, 0. With the full k-points, and relaxed only where that promised a gain, the best other state lies 1.2 meV per Gd lower. That is within these runs' error, and here parallel spins are shown. The gap depends on the order: in r²SCAN and on the same k-points, the other state, with opposed spins and no net moment, has a gap that is 0.06 eV wider. The list leaves out further states, from −0.2 up.", "Band gap (r²SCAN): 1.53 eV, direct, at Γ. Both edges belong to the majority spin."]}, "run_times": {"this_calculation": ["VASP, r²SCAN single point, 6 runs (18 atoms, spin-polarised, light settings): from 17 min (10 k-points) to 32 min (24 k-points) on 4 vCPUs (Intel Xeon), summing to 2.1 h.", "VASP, r²SCAN single point, 8 runs (spin-polarised): from 12 min (36 atoms, 5 k-points, light settings) to 30 min (18 atoms, 80 k-points) on 16 vCPUs (AMD EPYC), summing to 2.9 h.", "VASP, r²SCAN single point (36 atoms, 40 k-points, spin-polarised): 80 min on 32 vCPUs (Intel Xeon).", "The learned potential PET-OMat, finite-difference Hessian to precondition DFT's relaxation (18 atoms): 11 s on 4 vCPUs (AMD EPYC).", "VASP, r²SCAN relaxation (18 atoms, 10 k-points, spin-polarised, 3 steps): 18 min on 16 vCPUs (AMD EPYC).", "VASP, r²SCAN single point with band energies (18 atoms, 80 k-points, bands at 59 k-points, spin-polarised): 54 min on 16 vCPUs (Intel Xeon).", "Together these used 117 vCPU-hours."]}}